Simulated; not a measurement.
{"formula": "KCa4(BO3)3", "space_group": "Ama2", "property": "point defect", "of": {"defect": "N on O's site", "site": ["O", "8c", 0.0264, 0.3983, 0.2909]}, "method": {"name": "DD-RSH-CAM supercell at one k-point, with the atoms held where r²SCAN left them after a search in PBEsol, and corrected for its size", "program": "VASP 6.6.1, with our DFT code for the band gap and the permittivities, and pydefect 0.10.1 for the correction", "known_error": "Four deep acceptors' levels were 0.4 to 1.2 eV deeper than measured."}, "notes": ["VASP then ran DD-RSH-CAM on four of the defect's structures and on the perfect cell, with the atoms held. Those are the states that were stable in r²SCAN or might become so, and the hybrid hasn't tested any other charge. The valence-band top is the perfect cell's highest level, moved by r²SCAN's step from its k-point to the true top, and the gap of 8.5 eV is DD-RSH-CAM's by our DFT code. DD-RSH-CAM's share of exact exchange falls from 100% at short range to 33% at long range, which is the inverse of the crystal's electronic permittivity, and is half way between at 0.3 Å.", "Only the nearest neighbours are listed, so longer bonds may be left out.", "The remaining notes are on the crystal's structure and ground state.", "The gap in r²SCAN is typically 20 to 30% too narrow, by our tests."], "caution": "Some of these results are doubtful; see the notes after them.", "structure": {"cell": {"a": 10.602, "b": 11.477, "c": 6.508}, "sites": [["K", "4b", 0.25, 0.0812, 0.0005], ["Ca", "4a", 0, 0, 0.469], ["Ca", "4b", 0.25, 0.3468, 0.2413], ["Ca", "8c", 0.0288, 0.2866, 0.6102], ["B", "4a", 0, 0, 0.8963], ["B", "4b", 0.25, 0.1211, 0.4438], ["B", "4b", 0.25, 0.3267, 0.8184], ["O", "4a", 0, 0, 0.1063], ["O", "4b", 0.25, 0.0342, 0.586], ["O", "4b", 0.25, 0.3523, 0.6134], ["O", "8c", 0.0264, 0.3983, 0.2909], ["O", "8c", 0.1376, 0.1657, 0.3636], ["O", "8c", 0.1379, 0.3087, 0.924]], "relaxed_in": "r²SCAN", "starting_structure": "a measured one from the Crystallography Open Database"}, "values": {"host_band_gap_eV": 8.54, "stable_charges": [2, 1, 0, -1], "transition_levels": [{"charges": "+2/+1", "above_valence_band_eV": 1.33, "below_conduction_band_eV": 7.22}, {"charges": "+1/0", "above_valence_band_eV": 1.87, "below_conduction_band_eV": 6.67}, {"charges": "0/-1", "above_valence_band_eV": 4.12, "below_conduction_band_eV": 4.42}]}, "ground_state": {"method": "r²SCAN", "program": "our DFT code", "energy_above_hull_meV_per_atom": 0, "magnetic_order": "none"}, "notes_on_the_results": {"notes": ["Charges from +3 to −1 were calculated, in a supercell of 102 atoms whose images lie 10.6 Å apart. There, at one mean-value k-point, away from Γ, VASP relaxed 16 defect structures with PBEsol, and then, with r²SCAN, the best at each charge that the defect held. A relaxation stops, often at its first step in the second functional, once it is predicted to gain under 4 meV more in the first or 8 meV in the second, and that gain is counted. One that runs out of steps may have up to 50 meV left. The size correction (after Kumagai and Oba) uses a static permittivity of 9 to 25 by axis. Of three sites it is on the one that is lowest at a charge of −1, by 0.18 and 0.20 eV in PBEsol. Its other charges were started only there, and on another site its levels may differ. Of the six sites that O has, only three were calculated.", "As the Fermi level rises through the gap, the defect's charge goes from +2 to +1, then 0, then −1. (+2/+1) lies 1.33 eV above the valence-band top and 7.22 eV below the conduction-band bottom. (+1/0) lies 1.87 eV above the valence-band top and 6.67 eV below the conduction-band bottom. (0/−1) lies 4.12 eV above the valence-band top and 4.42 eV below the conduction-band bottom.", "Counting from the valence-band top, the study from r²SCAN's energies, in HSE06's gap of 6.5 eV, has (+1/0) at 0.55 eV; (0/−1) at 2.53 eV. That puts (+1/0) 5.93 eV and (0/−1) 3.96 eV below HSE06's conduction-band bottom.", "At a charge of −1, it has 1 B at 1.40 Å, where O had 1 B at 1.38 Å. At a charge of 0, with one unpaired electron and 77% of the atoms' spin on one N, it has 1 B at 1.42 Å, where O had 1 B at 1.38 Å. At a charge of +1, it has 1 B at 1.39 Å, where O had 1 B at 1.38 Å, and lies 0.3 Å off the site. At a charge of +2, with one unpaired electron and 69% of the atoms' spin on one O, it has 1 B at 1.40 Å and 1 O at 1.66 Å, where O had 1 B at 1.38 Å, and lies 0.3 Å off the site.", "At a charge of +2, DD-RSH-CAM leaves a force of 3.9 eV/Å, net of any in the perfect cell, on an atom, so that state might gain up to some tenths of an eV by relaxing.", "In the study in r²SCAN, the last hole at a charge of +2 and +1 is bound hardly more deeply, if at all, than one that traps itself in the perfect crystal, which gains 1.16 eV with its self-interaction avoided. So it may belong or pass to the host, and those charges may not be stable. In our tests on nine oxides of Zn, Cd or main-group metals, DD-RSH-CAM's gap was always wider than the measured one, by 0.7 eV on average. So this gap may be too wide, and levels may lie nearer one edge or both than is given."]}, "run_times": {"this_property": ["Our DFT code, r²SCAN DFPT permittivity and Born charges with their ground state (34 atoms, 24 k-points, further k-points of its own for the field's response): 37 s on 16 vCPUs (Intel Xeon).", "Our DFT code, RPA@r²SCAN dielectric matrix at one q-point with its ground state (34 atoms, 3 k-points, 1,652 empty bands, 150 eV screening cutoff): 72 s on 16 vCPUs (AMD EPYC).", "Our DFT code, DD-RSH-CAM single point (34 atoms, 18 k-points): 71 s on 16 vCPUs (AMD EPYC).", "Our DFT code, DD-RSH-CAM's screened stand-in single point with band energies (34 atoms, 18 k-points, bands at 3 k-points): 3.4 min on 16 vCPUs (AMD EPYC).", "Our DFT code, r²SCAN single point (34 atoms, 24 k-points): 20 s on 4 vCPUs (AMD EPYC).", "Our DFT code, HSE06 single point with band energies (34 atoms, 18 k-points, bands at 3 k-points): 2.5 min on 16 vCPUs (AMD EPYC).", "Our DFT code, r²SCAN single point with band energies (34 atoms, 75 k-points, bands at 4 k-points): 12 s on 16 vCPUs (AMD EPYC).", "Our DFT code, r²SCAN DFPT Γ-point phonons, permittivity and Born charges with their ground state (34 atoms, 24 k-points, further k-points of its own for the field's response): 1.7 min on 16 vCPUs (AMD EPYC).", "pydefect, finite-size charge corrections, 19 runs: 2 to 3 s each on 4 vCPUs, summing to 45 s.", "Its runs, timed or not, include those on the perfect crystal, and the semilocal search for the defect's structures."]}}